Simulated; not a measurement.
{"formula": "Fe12NiGe3", "space_group": "Pm-3m", "property": "magnetic moments under pressure", "method": {"name": "r²SCAN, from cells of slightly less and more volume with the shape and atoms relaxed, at 0 K", "program": "dft", "known_error": "In our tests of r²SCAN on three strongly magnetic metals, the net moment's fall with pressure was within 12% of the measured one in two of them, but three times too small in YFe₂, and in 29 crystals whose d ln m/d ln V was 1 or more, another meta-GGA found no magnetic order in half, and typically differed by a factor of two in the rest."}, "notes": ["The remaining notes are on the crystal's structure and ground state.", "r²SCAN puts the magnetic metals Cr, Fe and Co too low in energy beside many of their compounds, so one that has been made can seem unstable, most of all where that element is among its competing phases.", "r²SCAN can give a metal moments that are too large, or that the real one lacks, and can choose the wrong order."], "caution": "Some of these results are doubtful; see the notes after them.", "values": {"log_moment_slope_with_log_volume": 0.69, "hydrostatic_bulk_modulus_GPa": 160}, "structure": {"cell": {"a": 5.767}, "sites": [["Fe", "1a", 0, 0, 0], ["Fe", "3d", 0.5, 0, 0], ["Fe", "8g", 0.2473, 0.2473, 0.2473], ["Ni", "1b", 0.5, 0.5, 0.5], ["Ge", "3c", 0, 0.5, 0.5]], "relaxed_in": "r²SCAN", "starting_structure": "a calculated one, made by putting other elements into a structure from the Materials Project or the Crystallography Open Database and relaxing it with the learned potential PET-OMat"}, "ground_state": {"method": "r²SCAN", "program": "dft", "energy_above_hull_meV_per_atom": 71, "magnetic_order": "ferromagnetic"}, "notes_on_the_results": {"notes": ["With 2% less and more volume (steps of 0.02 in ln V), and the shape and atoms relaxed, in the same magnetic order, the pressure changes by +3.24 and −3.17 GPa, which is a bulk modulus of 160 GPa.", "The integral of the spin density's size, which is 2.19 μB per atom, changes by −1.54% when squeezed and by +1.21% when stretched, so d ln m/d ln V is 0.69. The net moment changes by −0.490 and +0.341 μB per formula unit.", "In this method a strain lowers the structure's energy, so it is mechanically unstable, and these results are for it with its symmetry kept."]}, "run_times": {"this_property": ["r²SCAN relaxation in a fixed cell, 3 runs (16 atoms, 500 k-points, spin-polarised): from 27 s to 37 s (both of those: 3 steps) on 16 vCPUs (Intel Xeon), summing to 92 s."]}}